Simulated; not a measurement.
{"formula": "La2Ce3YN6", "space_group": "C2/m", "property": "magnetic ground state among collinear orders", "method": {"name": "r²SCAN", "program": "dft", "known_error": "On compounds of Ce, Yb and the actinides in our tests, it told rightly whether a magnet has a net moment or is an antiferromagnet in 29 of 41, and gave moments to 30 of 43 that have no magnetic order. Its competing phases and elements may have used any of our builds. Put on one zero, their energies agreed within 0.13 meV per atom in nine of ten, but about one magnetic run in fifty ended in another state."}, "notes": ["The moments are spins alone, and a site's is that within a sphere whose radius is about 0.4 of its atom's shortest bond.", "A label such as Ce1 counts that element's sites, in the structure's order.", "r²SCAN leaves the 4f electron of trivalent Ce at the Fermi level, which can make an insulator a metal. A partly filled 4f shell has several states in r²SCAN, and a calculation can end in one that is up to 0.1 eV per atom above the lowest.", "r²SCAN can give a metal moments that are too large, or that the real one lacks, and can choose the wrong order.", "The moment on Ce is the spin alone, without the orbital moment, which opposes the spin and is usually larger."], "caution": "Some of these results are doubtful; see the notes after them.", "structure": {"cell": {"a": 6.271, "b": 10.868, "c": 6.253, "beta": 109.47}, "sites": [["La", "4g", 0, 0.167, 0], ["Ce", "2c", 0, 0, 0.5], ["Ce", "4h", 0, 0.3355, 0.5], ["Y", "2b", 0, 0.5, 0], ["N", "4i", 0.268, 0, 0.2609], ["N", "8j", 0.2454, 0.341, 0.2587]], "relaxed_in": "r²SCAN", "starting_structure": "a calculated one from the Alexandria database"}, "values": {"magnetic_order": "antiferromagnetic", "kind_of_order_is_decided_in_this_method": false, "net_moment_μB_per_formula_unit": 0.0, "site_moments_μB": {"Ce1": [0.5, -0.5], "Ce2": [0.5, -0.5], "N2": [0.03, -0.03]}, "list_of_orders": [{"order": "the ground state's order (spins opposed in none of the Ce2–Ce2 pairs at 3.58 Å, none at 3.64 Å, all of the Ce1–Ce2 pairs at 6.25 Å, all of the Ce1–Ce1 pairs at 6.25 Å and none at 6.27 Å)", "energy_meV_per_magnetic_atom": -2.9}, {"order": "parallel spins", "energy_meV_per_magnetic_atom": 0}, {"order": "spins opposed in all of the Ce2–Ce2 pairs at 3.58 Å, half at 3.64 Å, half of the Ce1–Ce2 pairs at 6.25 Å, all of the Ce1–Ce1 pairs at 6.25 Å and 2/3 at 6.27 Å", "energy_meV_per_magnetic_atom": 9.6}]}, "ground_state": {"method": "r²SCAN", "program": "dft", "energy_above_hull_meV_per_atom": 18}, "notes_on_the_results": {"notes": ["By their coarse meshes of k-points, the list's energies can be several meV off.", "The magnetic order is undecided, since the lowest states are too close to rank with confidence. One of them has a net moment of 1.9 μB per formula unit, and the values are for another. Spins are parallel out to 3.65 Å, and opposed in all of the Ce1–Ce2 pairs at 6.25 Å and in all of the Ce1–Ce1 pairs at 6.25 Å. The spins form alternating (001) layers, 5.9 Å apart.", "This is the lowest state found from 16 collinear starts. The list's distances and energies, per Ce, are from rougher runs with fewer k-points, on the structure relaxed from parallel spins. With the full k-points, and relaxed only where that promised a gain, this state lies 2.9 meV per Ce below parallel spins. Relaxing this order promised next to no gain, so its structure is the one to which the parallel start relaxed. The list leaves out further states, from +10.1 up."]}}